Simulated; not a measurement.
{"formula": "HfRhSn", "space_group": "P-62c", "property": "orbital make-up of the electronic states", "method": {"name": "r²SCAN, with Löwdin's projections of the states", "program": "our DFT code", "known_error": "In our tests on 61 crystals, our DFT code and VASP agreed within 0.05 eV on a centre and 1 point on a share nine times in ten, but another choice of orbitals often changes a share by 10 to 60% of itself, and typically moves a centre by 0.1 eV, or by 0.3 for an early metal's d and 0.7 for a metal's p."}, "notes": ["Our DFT code projects the states on free atoms' orbitals, made orthogonal by Löwdin's method, and our own script averages over energy, so counts and shares are approximate.", "A shell's centre is the mean energy of the middle 80% of its filled states, over all its element's atoms, and its marks are the means around their 10% and 90% points. Its count includes its share of the bonds, so a formally empty shell has one too.", "Energies are from the Fermi level, and states are counted down to −12 eV, or −17 for Hf 5d, Sn 5s and Sn 5p. A shell may have gaps between its marks, so its centre is a mean and needn't be a level. Weight in a distant band can pull a mark far out, and the centre too.", "Densities of states are of both spins, and are converged to about 5%, except beside narrow peaks and in dips. Those at the Fermi level are averaged over about 0.1 eV, so beside a steep edge they take in its tail.", "The rest of the states lies in shells that aren't named, such as most elements' outer s, or in no orbital, as between the atoms. Most metals' empty p shells aren't projected on, so their neighbours' counts and shares take in part of that weight.", "These states are calculated without spin–orbit coupling, which would split Hf 5d and Sn 5p."], "values": {"filled_shells": {"Hf 5d": {"electrons_per_atom": 2.9, "centre_eV": -2.7, "lower_mark_eV": -6.3, "upper_mark_eV": -0.6}, "Rh 4d": {"electrons_per_atom": 8.4, "centre_eV": -3.03, "lower_mark_eV": -4.7, "upper_mark_eV": -1.5}, "Sn 5s": {"electrons_per_atom": 1.3, "centre_eV": -8.5, "lower_mark_eV": -10.2, "upper_mark_eV": -4.0}, "Sn 5p": {"electrons_per_atom": 2.9, "centre_eV": -3.62, "lower_mark_eV": -6.4, "upper_mark_eV": -0.9}}, "states_at_the_fermi_level_per_eV_per_atom": 0.38, "mean_states_per_eV_per_atom_in_ranges_from_the_fermi_level": {"−1.5 to 0 eV": 0.54, "−0.3 to 0 eV": 0.28, "0 to 0.3 eV": 0.33, "0 to 1.5 eV": 0.55}, "shares_at_the_fermi_level_percent": {"Hf 5d": 45, "Rh 4d": 26, "Sn 5p": 15, "Sn 5s": 2, "the rest": 12}, "states_at_the_fermi_level_per_eV_per_atom_of_its_element": {"Hf 5d": 0.52, "Rh 4d": 0.3, "Sn 5s": 0.026, "Sn 5p": 0.17}}, "structure": {"cell": {"a": 7.329, "c": 7.216}, "sites": [["Hf", "6h", 0.018, 0.406, 0.25], ["Rh", "2b", 0, 0, 0.25], ["Rh", "4f", "1/3", "2/3", 0.5373], ["Sn", "6g", 0.7295, 0, 0]], "relaxed_in": "r²SCAN", "starting_structure": "a calculated one from the Materials Project"}, "ground_state": {"method": "r²SCAN", "program": "our DFT code", "energy_above_hull_meV_per_atom": 0, "magnetic_order": "none"}, "notes_on_the_results": {"notes": ["Within 1.5 eV of the Fermi level the density of states, per eV and atom and averaged over about 0.1 eV, is highest (1.02) at the upper end of that range. Within 1.5 eV of the Fermi level it is lowest (0.096) at +0.40 eV."]}, "run_times": {"this_property": ["Our DFT code, r²SCAN single point with density of states (18 atoms, 180 k-points, 1,089-point k-mesh for the density of states): 93 s on 16 vCPUs (AMD EPYC)."]}}